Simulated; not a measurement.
{"formula": "Ca2LaNi9", "space_group": "R-3m", "property": "plasma frequency and Fermi velocity", "method": {"name": "r²SCAN", "program": "The DFT code and BoltzTraP2 26.3.1", "known_error": "In our tests on 28 metals, its plasma frequencies missed the measured ones by 13% in the median and were mostly too high, most of all in the magnets Fe and FeSn, at 1.7 and 2.6 times the measured."}, "notes": ["BoltzTraP2 interpolated the bands from 826 irreducible k-points. The sums over the Fermi surface are at 300 K, without spin–orbit coupling. The plasma frequency is Drude's, unscreened. All electrons are taken to have one mean free path λ, which isn't calculated. Correlations that make electrons heavier are left out.", "These are the figures of the magnetic order that is given, and can change much with that order."], "caution": "The crystal's structure or ground state is in some doubt; see the notes after the results.", "values": {"plasma_frequency_eV": 2.82, "rms_fermi_velocity_1e5_m_per_s": 2.68, "resistivity_times_mean_free_path_1e-16_ohm_m2": 18.3, "lowest_plasma_frequency_eV": 2.6, "highest_plasma_frequency_eV": 2.92, "resistivity_times_mean_free_path_along_best_axis_1e-16_ohm_m2": 17.2, "resistivity_times_mean_free_path_along_worst_axis_1e-16_ohm_m2": 20.8, "spin_polarisation_of_current_percent": 3}, "structure": {"cell": {"a": 4.988, "c": 24.218}, "sites": [["Ca", "6c", 0, 0, 0.1419], ["La", "3a", 0, 0, 0], ["Ni", "3b", 0, 0, 0.5], ["Ni", "6c", 0, 0, 0.3324], ["Ni", "18h", 0.1655, 0.8345, 0.4146]], "relaxed_in": "r²SCAN", "starting_structure": "a calculated one from the Open Quantum Materials Database"}, "ground_state": {"method": "r²SCAN", "program": "dft", "energy_above_hull_meV_per_atom": 0, "magnetic_order": "ferromagnetic", "kind_of_order_is_decided_in_this_method": false}, "notes_on_the_results": {"notes": ["The plasma frequency is 2.92 eV in the ab plane and 2.60 along c, with a root mean square of 2.82.", "The resistivity times λ is 17.2 × 10⁻¹⁶ Ω m² in the ab plane and 20.8 along c, with a harmonic mean of 18.3.", "The mean plasma frequency is 2.03 eV for the majority spin and 1.96 eV for the minority spin, which add in squares. In these sums the two spins have 0.17 and 0.44 states per eV and atom, with root-mean-square velocities of 3.61 and 2.21 × 10⁵ m/s. With one relaxation time, the current's spin polarisation is 3%, in favour of the majority spin.", "The remaining notes are on the crystal's structure and ground state.", "The magnetic order is undecided, since the lowest states are too close to rank with confidence. DFT often gives a metal weak moments that the real one lacks, so this one's may not be real."]}, "run_times": {"this_property": ["r²SCAN single point with band energies, 8 runs (12 atoms, 512 k-points, spin-polarised): from 30 s (bands at 132 k-points) to 60 s (bands at 413 k-points) on 16 vCPUs (AMD EPYC), summing to 6.5 min.", "BoltzTraP2, band interpolation and Boltzmann transport, 4 runs (12 atoms, 20 bands): from 6 s (58 irreducible k-points) to 13 s (826 irreducible k-points) on 4 vCPUs (AMD EPYC), summing to 34 s.", "Together these used 1.8 vCPU-hours."]}}